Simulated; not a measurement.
{"formula": "Ba2SrCaTe4", "space_group": "P2/m", "property": "lattice thermal conductivity", "of": {"temperature_K": 300}, "method": {"name": "the phonons' Boltzmann equation with three-phonon, four-phonon and isotope scattering, and wave-like tunnelling between branches, on forces from r²SCAN+rVV10", "program": "The DFT code, phono3py 4.13 and FourPhonon 1.3, with our own scripts for the force constants", "known_error": "In our test of r²SCAN near 300 K on 44 crystals that are bonded in three dimensions, it lay typically 13% above single crystals' measured values and 50% above polycrystals', and one in ten was off by a factor of 2."}, "notes": ["Ba and Sr are ordered here on sites with like surroundings, over which a real sample may mix them at random. The conductivity is the ordered model's. Scattering by disorder is left out, so the disordered alloy's may be several times lower, above all where it mixes unlike masses.", "The conductivity is a mean over directions, for the perfect lattice as it is at 0 K, whether or not that survives to this temperature.", "The force constants were fitted to the forces in 178 randomly displaced supercells, with Born charges found by perturbation theory with r²SCAN.", "The strongest bonds set the cubic forces' share, which says little of a loosely held atom.", "The carriers' medians are weighted by the heat that each mode carries, and that of the free path needn't be the product of the other two. These medians follow whichever modes still carry the heat, so more scattering can raise them.", "Branches are counted from the lowest at each wavevector.", "The phonons' mesh has 1,377 wavevectors, and a listed mode's share of the heat is that of all its equivalent wavevectors together. The modes nearest Γ also stand for the longer waves that the mesh misses, so their shares, and those of the lowest frequencies, depend on the mesh.", "Tunnelling between branches is in the conductivity, and is left out of the shares of the heat and of the medians.", "An element's sites are numbered in the order in which the structure lists them.", "Wavevectors q are in the reciprocal axes of the conventional cell.", "The values leave out spin–orbit coupling.", "The remaining notes are on the crystal's structure and ground state.", "The gap in r²SCAN+rVV10 is typically 20 to 30% too narrow, by our tests.", "With spin–orbit coupling a gap in r²SCAN+rVV10 is usually too narrow, so it needn't be nearer the real one than the gap without."], "values": {"conductivity_W_per_m_K": 4.5, "conductivity_by_axis_W_per_m_K": {"a": 4.3, "b": 4.6, "c": 4.6}, "isotopically_pure_conductivity_W_per_m_K": 4.6, "conductivity_in_100_nm_grains_W_per_m_K": 3.0, "conductivity_by_axis_within_one_100_nm_grain_W_per_m_K": {"a": 2.8, "b": 3.1, "c": 3.0}, "frequency_below_which_heat_is_carried_in_100_nm_grains_cm-1": {"50%": 52, "90%": 90}, "percent_of_heat_by_the_lowest_three_branches_in_100_nm_grains": 51, "lattice_thermal_diffusivity_mm2_per_s": 4.3, "isochoric_heat_capacity_MJ_per_m3_K": 1.05, "heat_carriers": {"median_free_path_nm": 29, "median_speed_km_per_s": 1.6, "median_lifetime_ps": 16, "percent_of_heat_capacity_that_carries_half_the_heat": 4.2}, "frequency_below_which_heat_is_carried_cm-1": {"50%": 43, "90%": 85}, "percent_of_heat_by_frequency_cm-1": {"0 to 10": 5, "10 to 20": 16, "20 to 30": 10, "30 to 40": 14, "40 to 50": 16, "50 to 60": 12, "60 to 70": 6, "70 to 80": 7, "80 to 90": 7, "90 to 100": 3, "over 100": 4}, "percent_of_heat_by_branch": {"1": 32, "2": 17, "3": 15, "4": 6, "5": 5, "6": 3, "7 to 24": 23}, "modes_that_carry_the_most_heat": [{"branch": 1, "at": "q = (0, 1/17, 0)", "equivalent_wavevectors": 2, "frequency_cm-1": 7, "speed_km_per_s": 1.7, "lifetime_ps": 990, "percent_of_heat": 2.0}, {"branch": 1, "at": "q = (0, 1/17, 1/9)", "equivalent_wavevectors": 4, "frequency_cm-1": 11, "speed_km_per_s": 1.7, "lifetime_ps": 520, "percent_of_heat": 2.0}, {"branch": 1, "at": "q = (1/9, 1/17, 0)", "equivalent_wavevectors": 4, "frequency_cm-1": 10, "speed_km_per_s": 1.6, "lifetime_ps": 470, "percent_of_heat": 1.8}, {"branch": 2, "at": "q = (1/9, 0, −1/9)", "equivalent_wavevectors": 2, "frequency_cm-1": 9, "speed_km_per_s": 1.6, "lifetime_ps": 750, "percent_of_heat": 1.8}, {"branch": 1, "at": "q = (1/9, 0, −1/9)", "equivalent_wavevectors": 2, "frequency_cm-1": 9, "speed_km_per_s": 1.6, "lifetime_ps": 660, "percent_of_heat": 1.5}, {"branch": 3, "at": "q = (0, 0, 1/9)", "equivalent_wavevectors": 2, "frequency_cm-1": 16, "speed_km_per_s": 3.3, "lifetime_ps": 150, "percent_of_heat": 1.4}, {"branch": 3, "at": "q = (1/9, 0, 0)", "equivalent_wavevectors": 2, "frequency_cm-1": 16, "speed_km_per_s": 3.3, "lifetime_ps": 130, "percent_of_heat": 1.2}, {"branch": 1, "at": "q = (1/9, 1/17, 1/9)", "equivalent_wavevectors": 4, "frequency_cm-1": 15, "speed_km_per_s": 1.6, "lifetime_ps": 340, "percent_of_heat": 1.0}], "heat_capacity_weighted_anharmonic_linewidth_percent_of_frequency": 1.3, "cubic_forces_at_classical_thermal_displacements_percent_of_harmonic": 20, "four_phonon_percent_of_heat_carrying_phonons_scattering": 11, "tunnelling_percent_of_conductivity": 3}, "structure": {"cell": {"a": 8.278, "b": 4.78, "c": 8.295, "beta": 109.43}, "sites": [["Ba", "1a", 0, 0, 0], ["Ba", "1e", 0.5, 0.5, 0], ["Sr", "1f", 0, 0.5, 0.5], ["Ca", "1g", 0.5, 0, 0.5], ["Te", "2m", 0.2498, 0, 0.7326], ["Te", "2n", 0.2625, 0.5, 0.2711]], "relaxed_in": "r²SCAN+rVV10", "starting_structure": "a calculated one from the Alexandria database"}, "ground_state": {"method": "r²SCAN+rVV10", "program": "dft", "energy_above_hull_meV_per_atom": 21, "magnetic_order": "none"}, "notes_on_the_results": {"notes": ["The conductivity would be 15% higher without four-phonon scattering, and 2% lower in the relaxation-time approximation.", "Our own correction for the longest sound waves, which phono3py's mesh samples poorly, gives 6% of the conductivity.", "The grains' walls are taken to scatter every phonon. The conductivity in grains includes 0.14 W/(m K) of tunnelling, which was calculated again with the walls' scattering added to the modes' widths. The values by axis within one grain include tunnelling.", "Tunnelling isn't calculated again for the mean values without four-phonon scattering and with one isotope of each element, but is held at 0.14 W/(m K).", "By the fitted force constants, the lowest optical mode at Γ is 46 cm⁻¹, with 55% of its kinetic energy on Te (31% on Te2 and 24% on Te1) and 36% on Ba (20% on Ba1 and 17% on Ba2); and the lowest mode of the waves that double the cell, at q = (1/2, 0, 1/2), is 34 cm⁻¹, with 52% of its kinetic energy on Te (52% on Te1), 30% on Ba (30% on Ba2) and 18% on Sr. Under 40 cm⁻¹ the fit can be off by tens of cm⁻¹, and can hide a weak instability. A mode can be low because its atoms are heavy, so these shares needn't show which atom is held most loosely.", "A separate calculation of its harmonic spectrum, by frozen waves, found no imaginary mode at its own wavevectors."]}, "run_times": {"this_property": ["Drawing of randomly displaced supercells: 1 s on 4 vCPUs (AMD EPYC).", "r²SCAN+rVV10 single point, 90 runs: from 8 s (40 atoms, 4 k-points) to 26 s (40 atoms, 2×2×2 k-mesh) on 16 vCPUs, summing to 20 min.", "r²SCAN+rVV10 single point, 92 runs: from 21 s (24 atoms, 8 k-points) to 28 s (24 atoms, 2×2×2 k-mesh) on 4 vCPUs (AMD EPYC), summing to 38 min.", "r²SCAN DFPT permittivity and Born charges with their ground state (8 atoms, 54 k-points, further k-points of its own for the field's response): 34 s on 16 vCPUs (AMD EPYC).", "phono3py and FourPhonon, phonon Boltzmann transport with three-phonon scattering and randomly sampled four-phonon processes, after a fit of force constants to given forces (8 atoms, 1,377 three-phonon q-points): 8.2 min on 16 vCPUs (AMD EPYC).", "Together these used 10 vCPU-hours."]}}